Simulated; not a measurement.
{"material": "A free film of monoclinic (P2₁/c) ZrO2 with (011) faces, 8 layers of cations thick, at -3% biaxial strain, bare", "series": ["A free film of monoclinic (P2₁/c) ZrO2 with (011) faces, 8 layers of cations thick, bare. What changes is the strain.", "A free film of a compound in the phase monoclinic (P2₁/c) with (011) faces, 8 layers of cations thick, at -3% biaxial strain, bare. What changes is the compound.", "A free film of ZrO2 with faces that come from the fluorite cube's {110}, 8 layers of cations thick, at -3% biaxial strain, bare. What changes is the phase and its face."], "method": "Plane-wave PAW DFT in VASP 6.6.1, with static nuclei and a 600 eV cutoff, on a neutral periodic film of Zr16O32 with 14 Å of vacuum and a dipole correction. It was cut from the crystal's r²SCAN+rVV10 structure (indexed on a cell of 5.130, 5.234 and 5.291 Å at 90.0°, 99.1° and 90.0°), with a face of 4.976 × 7.219 Å at 83.5°. Energies are on a 3×1 k-mesh that is shifted off Γ. Levels are on a 2×2 one with Γ, which can miss a band's edge, and so are HSE06's energies, as differences from r²SCAN+rVV10's. One-shot HSE06 is HSE06's energy and levels on r²SCAN+rVV10's orbitals, without self-consistency. There is no vibrational energy, substrate or electrode. The learned potential PET-MAD, with an electrostatic term of ours, relaxed 232 arrangements of a face on 1 cut between the layers of cations, with the inside held, and then 10 whole films. It also relaxed 5 starts made from the forms that like films take at another thickness or strain, in a smaller cell or in a like compound. With steps from PET-MAD, r²SCAN+rVV10 relaxed 1 structure. No larger cell was searched, and no other phase unless this film or a like one fell into it. Every atom was free, with no symmetry. The other functionals' values are single points on that structure and on its crystal's. By our own marks, a film keeps its phase if at most a twentieth of its middle layers' bonds break, as few are new, and as vectors they lie within 0.42 Å of the crystal's on average. A bond that moves by over 1.2 Å counts as broken.", "known_errors": ["r²SCAN+rVV10's bare surface energies, as means over Wulff shapes, against 17 measured on oxides, nearly all by calorimetry on powders: 28% off on average (our mark is 25%), and 7 are too large in size; the changes between them are 79% off (mark 50%), and 37 of 49 go the right way. This missed our marks. The measurements disagree too: monoclinic ZrO2 has 3.45 J/m² by its heat of solution (Radha et al., 2009), and 1.93 by that of adsorbing water (Drazin and Castro, 2015).", "r²SCAN+rVV10's shifts of the outer atoms, against 18 from diffraction on TiO2, Al2O3, MgO and ZnO: 64% off on average (our mark is 40%), and 12 are too large in size; 16 of 18 have the right sign. This missed our marks.", "The crystals' ionisation energies in HSE06, one-shot or self-consistent, against 9 from photoemission on oxides and GaN: 7% off on average (our mark is 10%), and 3 are too large in size; the changes between them are 71% off (mark 50%), and 24 of 27 go the right way. This missed our marks.", "A search with twice the effort, from another seed, found a lower form, by over 0.02 J/m², in 0 of 40 bare films that keep their phase. The largest gain was 0.00 J/m², or 0% of their mean surface energy.", "The records give the forms so found, but a film with no such start may have missed as much.", "In PBEsol, Quantum ESPRESSO's energies for each area differ from VASP's by 1.1% on average, in 82 of our bare films.", "On average over the 319 of our bare ZrO2 films that had both, one-shot HSE06 differs from self-consistent HSE06 by 0.2% in the energy for each area, +0.05 eV (+0.6%) in the ionisation energy and +0.12 eV (+2.4%) in the gap."], "thickness_at_the_crystal's_density_nm": 1.51, "r²SCAN+rVV10_phase": "Of the 78 bonds that its middle has as cut, it has broken 0, and it has made 0 new. As vectors they lie 0.09 Å from the crystal's. The coordination there is 6.7. So it keeps its phase.", "energies": {"about": "The film's energy over that of its crystal under the same strain, for the area of its two faces, so it's their mean.", "surface_energy_J_per_m2": {"r²SCAN+rVV10": 1.774, "r²SCAN": 1.537, "PBEsol": 1.461, "LDA": 1.734, "one-shot HSE06": 1.449, "HSE06": 1.448, "spread_as_percent_of_the_main_value": 18}, "the_compound's_usual_phase": "monoclinic (P2₁/c)", "the_film's_energy_over_that_phase's_crystal_meV_per_cation": {"r²SCAN+rVV10": 556.8, "r²SCAN": 505.1, "PBEsol": 460.9, "LDA": 507.5, "one-shot HSE06": 472.9, "HSE06": 473.3}, "its_own_crystal's_part_of_that_meV_per_cation": {"r²SCAN+rVV10": 62.7, "r²SCAN": 77.0, "PBEsol": 54.1, "LDA": 24.6, "one-shot HSE06": 69.5, "HSE06": 70.1}}, "r²SCAN+rVV10_stress": {"about": "The film's stress beyond its crystal's, as the mean of its two faces. It's positive where a face would shrink, and x is along the cell's first axis.", "surface_stress_N_per_m": {"xx": 0.99, "yy": 6.05, "xy": 0.99}, "the_crystal's_own_GPa": {"xx": -9.11, "yy": -10.95, "xy": 1.65}}, "levels_eV": {"the_top's_vacuum_over_the_bottom's": {"r²SCAN+rVV10": 0.0, "r²SCAN": 0.0, "PBEsol": 0.0, "LDA": 0.0, "HSE06": 0.0}, "about_the_edges": "Against the vacuum beside each face. The film's own edges are its last filled and first empty levels, wherever in the film they lie. The crystal's edges are those of the bulk, placed by the mean potential at the middle layers' cations, so they leave out surface states and confinement.", "the_film's_own_edges": {"r²SCAN+rVV10": {"top": {"ionisation_energy": 7.23, "electron_affinity": 2.96}, "bottom": {"ionisation_energy": 7.23, "electron_affinity": 2.97}, "gap": 4.26}, "one-shot HSE06": {"top": {"ionisation_energy": 8.0, "electron_affinity": 2.53}, "bottom": {"ionisation_energy": 8.0, "electron_affinity": 2.53}, "gap": 5.47}, "HSE06": {"top": {"ionisation_energy": 7.97, "electron_affinity": 2.6}, "bottom": {"ionisation_energy": 7.97, "electron_affinity": 2.6}, "gap": 5.37}}, "the_crystal's_edges": {"r²SCAN+rVV10": {"top": {"ionisation_energy": 7.5, "electron_affinity": 3.1}, "bottom": {"ionisation_energy": 7.51, "electron_affinity": 3.1}, "gap": 4.4}, "one-shot HSE06": {"top": {"ionisation_energy": 8.25, "electron_affinity": 2.67}, "bottom": {"ionisation_energy": 8.25, "electron_affinity": 2.67}, "gap": 5.57}, "HSE06": {"top": {"ionisation_energy": 8.24, "electron_affinity": 2.74}, "bottom": {"ionisation_energy": 8.25, "electron_affinity": 2.74}, "gap": 5.5}}}, "r²SCAN+rVV10_structure": {"about": "Coordinations are Hoppe's effective ones, with their weighted bond lengths. An anion's charge is Bader's, with its hydrogens'. A face's anions are those down to 1.2 Å under its outer layer of cations.", "space_group_within_0.05_A": "P-1", "its_cut_leaves_two_like_faces": true, "the_crystal": {"coordination": 6.7, "bond_A": 2.126, "bader_charge_e": 2.66, "anions": ["4 O on 3 cations at 2.09 Å, -1.31 e", "4 O on 4 cations at 2.18 Å, -1.35 e"]}, "layers_of_cations_from_the_top": {"coordination": [5.0, 6.1, 6.6, 6.7, 6.7, 6.6, 6.1, 5.0], "bond_A": [2.064, 2.113, 2.131, 2.127, 2.127, 2.131, 2.113, 2.064], "bader_charge_e": [2.58, 2.63, 2.67, 2.66, 2.66, 2.67, 2.63, 2.58]}, "spacings_between_them_A": [1.521, 2.143, 1.649, 2.143, 1.649, 2.142, 1.522], "their_changes_from_the_crystal's_percent": [-6.5, -0.2, 1.3, -0.2, 1.3, -0.3, -6.4], "each_face's_anions_and_any_foreign_ones_inside": {"top": ["2 O on 2 cations at 1.99 Å, -1.24 e", "2 O on 3 cations at 2.13 Å, -1.33 e"], "bottom": ["2 O on 2 cations at 1.99 Å, -1.24 e", "2 O on 3 cations at 2.13 Å, -1.33 e"]}, "cell_A": [[4.976, 0.0, 0.0], [0.815, 7.173, 0.0], [0.0, 0.0, 28.7]], "fractional_positions": {"O": "0.8127 0.2354 0.7556; 0.3173 0.5724 0.7370; 0.8267 0.7466 0.7315; 0.2998 0.9750 0.7096; 0.5379 0.2638 0.6803; 0.9971 0.4498 0.6676; 0.8946 0.9720 0.6605; 0.5322 0.6372 0.6553; 0.3873 0.0527 0.6055; 0.0310 0.7055 0.6036; 0.9250 0.2227 0.5972; 0.4023 0.4184 0.5736; 0.5878 0.7365 0.5594; 0.0704 0.9374 0.5332; 0.9558 0.4531 0.5299; 0.6085 0.1022 0.5231; 0.4511 0.5440 0.4771; 0.1038 0.1931 0.4703; 0.9891 0.7087 0.4669; 0.4717 0.9097 0.4407; 0.6575 0.2279 0.4265; 0.1345 0.4234 0.4029; 0.0286 0.9408 0.3965; 0.6720 0.5935 0.3947; 0.5273 0.0088 0.3448; 0.1646 0.6741 0.3396; 0.0624 0.1963 0.3325; 0.5212 0.3822 0.3199; 0.7594 0.6710 0.2906; 0.2327 0.8995 0.2686; 0.7423 0.0737 0.2631; 0.2476 0.4106 0.2444", "Zr": "0.6826 0.4809 0.7226; 0.6854 0.0220 0.7224; 0.1571 0.7152 0.6805; 0.1861 0.1824 0.6586; 0.7453 0.5015 0.6018; 0.7712 0.9540 0.5878; 0.2279 0.2026 0.5412; 0.2371 0.6589 0.5336; 0.8224 0.9873 0.4665; 0.8318 0.4436 0.4589; 0.2879 0.6922 0.4123; 0.3148 0.1447 0.3983; 0.8729 0.4637 0.3416; 0.9022 0.9309 0.3197; 0.3737 0.6241 0.2777; 0.3769 0.1651 0.2774"}}, "run_times": ["a crystal's r²SCAN+rVV10 relaxation in VASP, with steps from PET-MAD, 2 runs (12 atoms): 274 to 575 s each on 16 vCPUs (AMD EPYC).", "a search of the faces with the learned potential PET-MAD, 2 runs (48 atoms): 145 to 175 s each on 16 vCPUs (AMD EPYC).", "a film's r²SCAN+rVV10 relaxation in VASP, with steps from PET-MAD (48 atoms): 642 s on 16 vCPUs (Intel Xeon).", "relaxations with the learned potential PET-MAD, 2 runs (48 atoms): 28 to 38 s each on 8 vCPUs (AMD EPYC).", "a film's single points in VASP, in r²SCAN+rVV10, r²SCAN, PBEsol and the LDA, with Bader's charges by critic2 (48 atoms): 1,168 s on 16 vCPUs (AMD EPYC).", "a film's one-shot HSE06 single point in VASP, after one in r²SCAN+rVV10 (48 atoms): 823 s on 16 vCPUs (Intel Xeon).", "a film's HSE06 single point in VASP, after one in r²SCAN+rVV10 (48 atoms): 5,176 s on 32 vCPUs (Intel Xeon).", "a crystal's single points in VASP, in r²SCAN+rVV10, r²SCAN, PBEsol and the LDA, with Bader's charges by critic2, 2 runs (12 atoms): 224 to 265 s each on 8 vCPUs (AMD EPYC).", "a crystal's one-shot HSE06 single point in VASP, after one in r²SCAN+rVV10, 3 runs (12 atoms): 176 to 246 s each on 8 vCPUs (AMD EPYC).", "a crystal's HSE06 single point in VASP, after one in r²SCAN+rVV10, 3 runs (12 atoms): 859 to 1,175 s each on 32 vCPUs (AMD EPYC).", "a crystal's single points in VASP, in r²SCAN+rVV10, r²SCAN, PBEsol and the LDA, with Bader's charges by critic2 (12 atoms): 179 s on 16 vCPUs (AMD EPYC)."]}